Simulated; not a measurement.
{"formula": "Zr4N", "space_group": "Cmce", "property": "Bader charges", "method": {"name": "r²SCAN, with Bader's analysis of the density", "program": "our DFT code", "known_error": "In our tests on over 100 crystals, our DFT code's and VASP's mean charges of an element differed by 0.01 e in the median, and by about 0.3 e at most, in perchlorates, where our DFT code's match a calculation with all the electrons."}, "notes": ["Sites are numbered by element in the order of the structure's list, and are given only where an element's atoms differ by 0.05 e or more.", "A Bader charge is not an oxidation state: in a salt it's usually smaller, and in an alloy it also counts how the atoms share the space.", "Our own script averages the atoms' charges, and gives any maximum of the density on a bond between two like atoms of a non-metal or metalloid to those atoms.", "Electrons between the atoms, as in an electride, count as an atom's unless the density has a maximum there."], "structure": {"cell": {"a": 6.465, "b": 11.485, "c": 5.259}, "sites": [["Zr", "8e", 0.25, 0.0726, 0.25], ["Zr", "8f", 0, 0.1668, 0.77], ["N", "4a", 0, 0, 0]], "relaxed_in": "r²SCAN", "starting_structure": "a calculated one from the Alexandria database"}, "values": {"mean_charges_e": {"Zr": 0.49, "N": -1.98}, "charges_of_unlike_sites_e": {"Zr1": 0.75, "Zr2": 0.24}, "mean_basin_volumes_Å3": {"Zr": 21.4, "N": 12.0}}, "ground_state": {"method": "r²SCAN", "program": "our DFT code", "energy_above_hull_meV_per_atom": 0, "magnetic_order": "none"}, "run_times": {"this_property": ["Our DFT code, r²SCAN single point with Bader charges (10 atoms, 504 k-points): 31 s on 4 vCPUs (AMD EPYC)."]}}